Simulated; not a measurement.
{"formula": "Ni9IrPt2", "space_group": "P4/mmm", "property": "Bader charges", "method": {"name": "r²SCAN, with Bader's analysis of the density", "program": "our DFT code", "known_error": "In our tests on over 100 crystals, our DFT code's and VASP's mean charges of an element differed by 0.01 e in the median, and by about 0.3 e at most, in perchlorates, where our DFT code's match a calculation with all the electrons."}, "notes": ["Sites are numbered by element in the order of the structure's list, and are given only where an element's atoms differ by 0.05 e or more.", "A Bader charge is not an oxidation state: in a salt it's usually smaller, and in an alloy it also counts how the atoms share the space.", "Our own script averages the atoms' charges, and gives any maximum of the density on a bond between two like atoms of a non-metal or metalloid to those atoms.", "Electrons between the atoms, as in an electride, count as an atom's unless the density has a maximum there.", "The values leave out spin–orbit coupling.", "The remaining notes are on the crystal's structure and ground state.", "The magnetic orders were compared without spin–orbit coupling, which is strong on Ir, and can change which is lowest.", "r²SCAN can give a metal moments that are too large, or that the real one lacks, and can choose the wrong order."], "structure": {"cell": {"a": 3.615, "c": 10.853}, "sites": [["Ni", "1a", 0, 0, 0], ["Ni", "2e", 0, 0.5, 0.5], ["Ni", "2g", 0, 0, 0.3299], ["Ni", "4i", 0, 0.5, 0.1637], ["Ir", "1c", 0.5, 0.5, 0], ["Pt", "2h", 0.5, 0.5, 0.334]], "relaxed_in": "r²SCAN", "starting_structure": "a calculated one from the Alexandria database"}, "values": {"mean_charges_e": {"Ni": 0.22, "Ir": -0.54, "Pt": -0.7}, "charges_of_unlike_sites_e": {"Ni1": 0.17, "Ni2": 0.24, "Ni3": 0.23, "Ni4": 0.2}, "mean_basin_volumes_Å3": {"Ni": 10.2, "Ir": 16.2, "Pt": 16.7}}, "ground_state": {"method": "r²SCAN", "program": "our DFT code", "energy_above_hull_meV_per_atom": 12, "magnetic_order": "ferromagnetic"}, "run_times": {"this_property": ["Our DFT code, r²SCAN single point with Bader charges (12 atoms, 588 k-points, spin-polarised): 49 s on 16 vCPUs (Intel Xeon)."]}}